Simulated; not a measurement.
{"formula": "Rb4CaPu3O8", "space_group": "R-3m", "property": "Bader charges", "method": {"name": "r²SCAN+U (U = 1 eV on Pu), with Bader's analysis of the density", "program": "our DFT code", "known_error": "In our tests on over 100 crystals, our DFT code's and VASP's mean charges of an element differed by 0.01 e in the median, and by about 0.3 e at most, in perchlorates, where our DFT code's match a calculation with all the electrons."}, "notes": ["A Bader charge is not an oxidation state: in a salt it's usually smaller, and in an alloy it also counts how the atoms share the space.", "Our own script averages the atoms' charges, and gives any maximum of the density on a bond between two like atoms of a non-metal or metalloid to those atoms.", "Electrons between the atoms, as in an electride, count as an atom's unless the density has a maximum there.", "The values leave out spin–orbit coupling.", "The remaining notes are on the crystal's structure and ground state.", "r²SCAN+U can choose the wrong magnetic order, or give one to a crystal that really has none."], "caution": "The crystal's structure or ground state is in some doubt; see the notes after the results.", "structure": {"cell": {"a": 7.165, "c": 19.487}, "sites": [["Rb", "3a", 0, 0, 0], ["Rb", "9e", 0.5, 0, 0], ["Ca", "3b", 0, 0, 0.5], ["Pu", "9d", 0.5, 0, 0.5], ["O", "6c", 0, 0, 0.2265], ["O", "18h", 0.1604, 0.8396, 0.1073]], "relaxed_in": "r²SCAN+U (U = 1 eV on Pu)", "starting_structure": "a calculated one from the Alexandria database"}, "values": {"mean_charges_e": {"Rb": 0.8, "Ca": 1.56, "Pu": 2.13, "O": -1.4}, "mean_basin_volumes_Å3": {"Rb": 23.9, "Ca": 12.5, "Pu": 18.1, "O": 15.8}}, "ground_state": {"method": "r²SCAN+U", "program": "our DFT code", "energy_above_hull_meV_per_atom": 0, "magnetic_order": "ferromagnetic", "kind_of_order_is_decided_in_this_method": false}, "notes_on_the_results": {"notes": ["The remaining notes are on the crystal's structure and ground state.", "The ground state's moments on plutonium are the spins alone, without the orbital moments that spin–orbit coupling brings. The real moments on plutonium, and their order, may be quite different, or they may vanish.", "The magnetic order is undecided, since the lowest states are too close to rank with confidence.", "An order of the f orbitals strains the crystal by up to 0.2%, which is averaged out in the structure that is given.", "The ground state's Fermi level lies about 0.3 eV above a gap of about 0.4 eV, with 2 electrons between them for every 16 atoms, and about 0.4 eV below a gap of about 0.6 eV, with 1 hole between them for every 16 atoms.", "The crystal comes out as a metal with its U, which suits insulators: a U favours moments, and an order of charges or orbitals that would open a gap can be missed.", "Spin–orbit coupling takes the ground state's density of states at the Fermi level from 0.28 to 0.38 per eV per atom."]}, "run_times": {"this_property": ["Our DFT code, r²SCAN+U single point with Bader charges (16 atoms, 800 k-points, spin-polarised): 7.0 min on 16 vCPUs (Intel Xeon)."]}}